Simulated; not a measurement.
{"formula": "Ti5Si3", "space_group": "P6_3/mcm", "property": "dilute substitutional solute", "of": {"solute": "Cr"}, "method": {"name": "r²SCAN supercell, relaxed in a fixed cell and corrected for its strain", "program": "dft", "known_error": "In pure non-magnetic metals, plain r²SCAN missed 22 measured heats of solution by 0.13 eV on average and up to 0.5, 32 changes of volume by 0.6 Å³ and up to 3.8, with transition metals' the worst, and 18 bindings with a vacancy by 0.07 eV and up to 0.2, and all three heats at saturation were 0.3 to 0.7 eV too high; no compound was checked."}, "notes": ["One atom of Cr took the place of one of Ti or Si in a supercell of 96 atoms that repeats every 10.2 Å, and the atoms were relaxed in the fixed cell. Each of three unlike sites was calculated.", "No site between the atoms was calculated. Each relaxation kept its starting symmetry, so a lower form with less would have been missed. Zero-point motion and the entropy of vibrations are left out.", "An element's sites are numbered in the order in which the structure lists them."], "values": {"heat_of_solution_from_its_element_eV": null, "heat_of_solution_at_saturation_eV": null, "change_of_volume_Å3_per_solute_atom": null}, "structure": {"cell": {"a": 7.445, "c": 5.112}, "sites": [["Ti", "4d", "1/3", "2/3", 0], ["Ti", "6g", 0.2506, 0, 0.25], ["Si", "6g", 0.6081, 0, 0.25]], "relaxed_in": "r²SCAN", "starting_structure": "a measured one from the Crystallography Open Database"}, "ground_state": {"method": "r²SCAN", "program": "dft", "energy_above_hull_meV_per_atom": 0, "magnetic_order": "none"}, "notes_on_the_results": {"notes": ["With the Cr on Ti1, a check fails. It changes the moments of atoms over 5.0 Å away by up to 0.4 μB, so the supercell has left the crystal's magnetic state. So the numbers below are only as calculated, and none counts as a value.", "Its heat of solution on Ti1 is 0.02 eV, counted from antiferromagnetic bcc Cr (space group Im-3m). That is for the growth of the host that favours the solute most, with a chemical potential, counted from the element at 0 K, of −0.71 eV for Ti, in equilibrium with solid Ti₅Si₄ from the Materials Project. It would be 0.72 eV on Ti2 and 1.08 eV on Si, in the growth that favours each. At saturation the heat on Ti1 is 0.06 eV, with chemical potentials, counted from the elements at 0 K, of −0.04 eV for Cr and −0.71 eV for Ti, in equilibrium with solid Ti₄CrSi₃ (structure by analogy). The higher that is, the less dissolves. r²SCAN puts the magnetic metal Cr too low in energy beside many of its compounds, so a heat that is counted from it may be some tenths of an eV too high, above all where the solute loses its moment.", "Relaxing moves the nearest atoms: 2 Ti by 0.06 Å inwards on average; 6 Si by 0.08 Å inwards on average. By the cell's stress and the host's bulk modulus, each atom of Cr would shrink the crystal by 7.2 Å³, or 47% of a mean atom's volume. For the fixed cell's strain, 0.01 eV has been taken off its energy there. The Cr has a moment of 0.53 μB. A real solute's may fluctuate or be screened, which this calculation can't show, and its size and heat depend on it."]}, "run_times": {"this_property": ["Choice of a supercell: 2 s on 16 vCPUs (Intel Xeon).", "r²SCAN single point, 7 runs: from 11 s (16 atoms, 900 k-points) to 11 min (96 atoms, 150 k-points, spin-polarised) on 16 vCPUs (AMD EPYC), summing to 29 min.", "r²SCAN single point, 2 runs (96 atoms, 150 k-points, spin-polarised): 9.3 to 12 min each on 32 vCPUs.", "r²SCAN relaxation in a fixed cell, 9 runs (96 atoms, 3×3×3 k-mesh): from 98 s (4 steps) to 8.9 min (spin-polarised, 4 steps) on 16 vCPUs (AMD EPYC), summing to 37 min.", "Together these used 29 vCPU-hours.", "Its runs, timed or not, include those on the perfect crystal, but not any shared ones behind its elements' energies and its competing phases."]}}